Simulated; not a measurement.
{"formula": "Zr2MoO6", "space_group": "P-1", "property": "phonon spectrum", "method": {"name": "harmonic phonons by finite displacements in r²SCAN+U", "program": "The DFT code for the forces and phonopy 4.13 for the interpolation, with our own scripts for the force constants and sums", "known_error": "In our tests of r²SCAN on magnetic insulators, mostly with a U, the highest optical frequency at Γ, without any longitudinal shift, was typically 1% from the measured one and at worst 35% (17 crystals), and the entropy, which lacks the spins' part, up to 22% too low (4)."}, "notes": ["The force constants are from frozen waves at 8 distinct wavevectors, on a superlattice that is at least 6 Å across.", "The LO–TO splitting is from Born charges and ε∞ found by perturbation theory with PBEsol+U, on the crystal as relaxed in PBEsol+U, with a U of 4.38 eV on Mo, so the longitudinal modes and the highest frequency are less sure than the rest.", "The sums over the modes are given whether or not the crystal survives to each temperature, and leave out anharmonicity, thermal expansion and the spins' part.", "An instability between the calculated wavevectors could be missed, as could a weak one to a uniform strain.", "The Debye temperature is that of a Debye spectrum with the same mean frequency, and can lie far from the usual one, which rests on the sound waves.", "The dispersion's lines are in the reciprocal axes of the conventional cell, and run from Γ up to the wave that doubles the primitive cell. A point with * is interpolated, which is least sure for the lowest branches, and can make a real mode imaginary. At ζ = 0 the longitudinal modes have their shift for that direction. On a superlattice under 10 Å across, a low mode with * can be off by half or more, as one was in our test of HfVGe. Here the interpolation may well make the lowest modes too soft.", "Wavevectors q are in the reciprocal axes of the conventional cell.", "The remaining notes are on the crystal's structure and ground state.", "The gap in r²SCAN+U may be too narrow, but a U on Mo or W can also open a gap in a crystal that is really a metal.", "r²SCAN+U can choose the wrong magnetic order, or give one to a crystal that really has none."], "caution": "Some of these results are doubtful; see the notes after them.", "structure": {"cell": {"a": 3.333, "b": 4.072, "c": 7.944, "alpha": 75.59, "beta": 78.69, "gamma": 89.79}, "sites": [["Zr", "2i", 0.3229, 0.3294, 0.3435], ["Mo", "1a", 0, 0, 0], ["O", "2i", 0.1163, 0.7931, 0.791], ["O", "2i", 0.2657, 0.7552, 0.4648], ["O", "2i", 0.4239, 0.7324, 0.1171]], "relaxed_in": "r²SCAN+U (U = 2.7 eV on Mo)", "starting_structure": "a calculated one from the Alexandria database"}, "values": {"has_imaginary_modes": false, "highest_frequency_cm-1": 779, "optical_frequencies_at_gamma_cm-1": [136, 160, 185, 191, 232, 273, 290, 292, 302, 330, 344, 351, 386, 439, 452, 468, 475, 504, 520, 527, 556, 596, 693, 778], "frequencies_at_zone_boundary_cm-1": {"q = (0, 0, 1/2)": [85, 87, 91, 118, 167, 169, 172, 224, 230, 278, 324, 330, 341, 350, 386, 415, 430, 443, 471, 513, 527, 533, 566, 573, 641, 765, 778], "q = (0, 1/2, 0)": [100, 131, 146, 149, 156, 179, 227, 230, 271, 294, 305, 312, 352, 385, 406, 429, 430, 459, 464, 489, 504, 508, 517, 558, 679, 716, 744], "q = (0, 1/2, 1/2)": [117, 126, 147, 149, 163, 174, 234, 255, 274, 280, 297, 308, 382, 398, 404, 406, 434, 468, 476, 483, 500, 515, 518, 522, 692, 709, 746], "q = (1/2, 1/2, 0)": [141, 157, 162, 172, 195, 217, 249, 271, 273, 296, 308, 317, 330, 353, 369, 403, 404, 440, 475, 489, 505, 528, 541, 570, 643, 679, 688], "q = (1/2, 1/2, 1/2)": [143, 160, 163, 174, 199, 199, 248, 271, 296, 299, 313, 313, 338, 352, 362, 392, 412, 435, 483, 484, 493, 536, 546, 572, 628, 686, 688], "q = (1/2, 0, 0)": [145, 151, 156, 183, 184, 201, 272, 280, 308, 309, 318, 323, 338, 389, 407, 429, 442, 459, 479, 483, 492, 551, 551, 554, 632, 662, 670], "q = (1/2, 0, 1/2)": [149, 152, 157, 180, 182, 198, 284, 287, 300, 307, 315, 320, 345, 393, 405, 431, 444, 455, 481, 488, 491, 547, 549, 555, 621, 669, 671]}, "dispersion_cm-1": {"(ζ, 0, 0)": {"ζ = 0": [0, 0, 0, 136, 160, 185, 191, 232, 275, 290, 293, 302, 343, 348, 351, 439, 452, 464, 475, 501, 520, 527, 556, 596, 650, 693, 778], "ζ = 1/4*": [91, 99, 163, 181, 196, 204, 233, 251, 272, 288, 299, 308, 326, 366, 408, 429, 431, 451, 472, 482, 531, 540, 549, 582, 655, 658, 732], "ζ = 1/2": [145, 151, 156, 183, 184, 201, 272, 280, 308, 309, 318, 323, 338, 389, 407, 429, 442, 459, 479, 483, 492, 551, 551, 554, 632, 662, 670]}, "(0, ζ, 0)": {"ζ = 0": [0, 0, 0, 139, 160, 185, 194, 232, 283, 290, 300, 308, 330, 351, 386, 424, 439, 452, 475, 478, 514, 527, 556, 596, 680, 697, 778], "ζ = 1/4*": [71, 90, 136, 138, 158, 163, 211, 236, 277, 278, 297, 314, 348, 361, 401, 435, 440, 445, 471, 479, 499, 523, 542, 572, 676, 715, 761], "ζ = 1/2": [100, 131, 146, 149, 156, 179, 227, 230, 271, 294, 305, 312, 352, 385, 406, 429, 430, 459, 464, 489, 504, 508, 517, 558, 679, 716, 744]}, "(0, 0, ζ)": {"ζ = 0": [0, 0, 0, 137, 160, 185, 192, 232, 280, 290, 293, 330, 342, 351, 382, 407, 439, 452, 475, 495, 515, 527, 556, 596, 633, 752, 778], "ζ = 1/4*": [45, 52, 89, 119, 152, 167, 213, 229, 239, 280, 322, 330, 342, 347, 384, 410, 438, 443, 473, 509, 520, 527, 558, 588, 637, 758, 779], "ζ = 1/2": [85, 87, 91, 118, 167, 169, 172, 224, 230, 278, 324, 330, 341, 350, 386, 415, 430, 443, 471, 513, 527, 533, 566, 573, 641, 765, 778]}}, "density_of_states": {"bin_width_cm-1": 40, "percent_of_modes": [0, 1, 3, 8, 7, 6, 8, 10, 7, 5, 7, 8, 7, 8, 4, 2, 3, 3, 2, 0]}, "mean_frequency_cm-1": 377, "mean_frequency_by_element_cm-1": {"Zr": 228, "Mo": 235, "O": 451}, "debye_temperature_of_the_mean_frequency_K": 724, "widest_gap_cm-1": 13, "branch_groups": [{"branches": 24, "range_cm-1": [0, 597], "kinetic_energy_percent": {"O": 63, "Zr": 25, "Mo": 12}}, {"branches": 3, "range_cm-1": [610, 779], "kinetic_energy_percent": {"O": 95}}], "zero_point_energy_meV_per_atom": 70.2, "vibrational_free_energy_meV_per_atom": {"50 K": 70, "100 K": 69, "200 K": 63, "298 K": 49, "600 K": -28, "1000 K": -186}, "vibrational_entropy_J_per_K_mol_atoms": {"50 K": 0.6, "100 K": 3.0, "200 K": 10.0, "298 K": 16.7, "600 K": 31.5, "1000 K": 43.6}, "isochoric_heat_capacity_J_per_K_mol_atoms": {"50 K": 1.6, "100 K": 6.2, "200 K": 14.3, "298 K": 18.7, "600 K": 23.0, "1000 K": 24.2}, "isochoric_specific_heat_at_298_K_J_per_g_K": 0.45, "mean_on_site_force_constant_N_per_m": {"Zr": 340, "Mo": 386, "O": 213}, "rms_displacement_along_one_axis_at_298_K_Å": null, "rms_displacement_along_one_axis_at_0_K_Å": null, "rms_displacement_by_axis_at_298_K_Å": null}, "ground_state": {"method": "r²SCAN+U", "program": "dft", "energy_above_hull_meV_per_atom": 74, "magnetic_order": "ferromagnetic", "kind_of_order_is_decided_in_this_method": false}, "notes_on_the_results": {"notes": ["No mode is imaginary at the wavevectors that were calculated. Between them the interpolation dips to 5i cm⁻¹ in a few modes, which is probably its own error.", "The optical frequencies at Γ are without the shift of the longitudinal modes, which takes none above the highest.", "The zone's boundary is listed only where a wave doubles the cell. The softest mode there has 60% of its kinetic energy on Mo, 22% on O and 18% on Zr, and moves the atoms mostly along a. Mo moves furthest.", "The displacements are unsettled and may be far off, and the sums at 50 to 200 K are less sure than the rest, since they rest on the longest waves, which the interpolation makes too soft.", "The forces are those of its calculated ferromagnetic order at 0 K.", "The remaining notes are on the crystal's structure and ground state.", "The magnetic order is undecided, since the lowest states are too close to rank with confidence.", "The gap depends on the order: in r²SCAN+U and on the same k-points, another state, with opposed spins and no net moment, has a gap that is 0.15 eV wider.", "A U works against bonds between atoms of Mo or W, and favours moments in their place: in our tests with r²SCAN, it removed the pairs of MoO₂'s measured structure, and took the real La₂Mo₂O₇ from 9 to 67 meV per atom above the hull. Here such atoms have moments and lie near enough to bond, so those moments, the structure and any gap may be false, and the crystal may seem more stable than it is."]}, "run_times": {"this_property": ["r²SCAN+U single point, 136 runs (spin-polarised): from 12 s (9 atoms, 256 k-points) to 80 s (18 atoms, 128 k-points) on 16 vCPUs, summing to 69 min.", "PBEsol+U single point, 4 runs (9 atoms, spin-polarised): from 9 s (48 k-points, light settings) to 15 s (108 k-points) on 4 vCPUs (AMD EPYC), summing to 43 s.", "PBEsol+U search for the lowest filling of the orbitals, 2 runs (9 atoms, 32 k-points, spin-polarised, light settings): 8 to 33 s each on 4 vCPUs (AMD EPYC).", "PBEsol+U relaxation, 2 runs (9 atoms, spin-polarised): 12 s (384 k-points, 2 steps) and 14 s (108 k-points, 8 steps) on 16 vCPUs (AMD EPYC).", "PBEsol+U single point with band energies, 3 runs (9 atoms, 384 k-points, spin-polarised): from 11 s (bands at 46 k-points) to 21 s (bands at 326 k-points) on 16 vCPUs (AMD EPYC), summing to 43 s.", "PBEsol+U DFPT permittivity and Born charges with their ground state (9 atoms, 256 k-points, 256-point k-mesh for the field's response in a reduced basis, 576-point k-mesh for the sum of the electric susceptibility, spin-polarised): 2.5 min on 16 vCPUs (AMD EPYC).", "phonopy, phonon spectrum and thermal properties from given force constants (9 atoms): 4 s on 4 vCPUs (AMD EPYC).", "phonopy, phonon density of states from given force constants (9 atoms): 2 s on 4 vCPUs (AMD EPYC).", "phonopy, phonon dispersion from given force constants (9 atoms): 2 s on 4 vCPUs (AMD EPYC).", "Together these used 20 vCPU-hours."]}}